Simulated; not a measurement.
{"formula": "Ni4PdIn", "space_group": "F-43m", "property": "electric field gradients and quadrupole couplings", "method": {"name": "r²SCAN", "program": "our DFT code", "known_error": "In our tests on 74 crystals, none a known magnet or with a U, 83 quadrupole couplings lay typically 10% from the measured ones, but small ones can be far off, and in four salts with nearly degenerate d orbitals Fe's Mössbauer splittings were mostly 1.6 to 3 times too large."}, "notes": ["The gradients are for atoms at rest. Vzz is the tensor's principal value of largest size. A coupling is the size of eQVzz/h, for the isotope's tabulated quadrupole moment Q (Stone, IAEA, INDC(NDS)-0833, 2021).", "Spin–orbit coupling is left out, which can move the gradients at and beside In. In our tests it moved some heavy elements' by next to nothing, and Bi's in Bi₂Se₃ by over half.", "The gradient at Ni is less sure than the known error says. In our repeats of gradients over 0.3 × 10²¹ V/m² that passed our other checks, our DFT code's and VASP's sizes differed by over a quarter at 17 of 48 sites of Ni and 12 of 44 of Ir, against 4% of all others.", "The gradients are those of the magnetic state, whose order, uneven filling of the orbitals or slight distortion can give a site a gradient or an asymmetry that the structure's symmetry forbids. Where it makes a site's atoms differ, the largest is given. An NQR line leaves out the hyperfine field of that order, which would split it."], "caution": "Some of these results are doubtful; see the notes after them.", "structure": {"cell": {"a": 6.726}, "sites": [["Ni", "16e", 0.6254, 0.6254, 0.6254], ["Pd", "4a", 0, 0, 0], ["In", "4c", 0.25, 0.25, 0.25]], "relaxed_in": "r²SCAN", "starting_structure": "a calculated one from the Alexandria database"}, "values": {"sites": {"Ni": {"Vzz_1e21_V_per_m2": 0.79, "asymmetry": 0.0, "Vzz_axis": "along ⟨111⟩", "isotope": "61Ni", "quadrupole_coupling_size_MHz": 3.09, "highest_NQR_line_MHz": 1.55}, "Pd": {"Vzz_1e21_V_per_m2": 0.0}, "In": {"Vzz_1e21_V_per_m2": 0.0}}}, "ground_state": {"method": "r²SCAN", "program": "our DFT code", "energy_above_hull_meV_per_atom": 128, "magnetic_order": "ferromagnetic"}, "notes_on_the_results": {"notes": ["At Ni, a coarser mesh of k-points changes the gradient by 7%.", "Among the atoms of Ni, Vzz lies along 4 different directions.", "By Löwdin's projections, Ni's d orbitals hold 8.88 electrons, and dxy + dx²−y² − (dxz + dyz)/2 − dz² is +0.13, with z along the axis of Vzz. These counts move charge from anions to cations, so they compare only between sites with like neighbours, and to about 0.03 electron. A positive imbalance makes Vzz more positive, but uneven p orbitals, which aren't counted, often outweigh it.", "The remaining notes are on the crystal's structure and ground state.", "DFT often gives a metal weak moments that the real one lacks, so this one's may not be real."]}, "run_times": {"this_property": ["Our DFT code, r²SCAN single point with electric field gradients, 2 runs (6 atoms, spin-polarised): 1.8 min (14×14×14 k-mesh) and 2.5 min (17×17×17 k-mesh) on 4 vCPUs (Intel Xeon).", "Our DFT code, r²SCAN single point (6 atoms, 11×11×11 k-mesh, spin-polarised): 59 s on 4 vCPUs (Intel Xeon).", "Together these used 21 vCPU-minutes."]}}